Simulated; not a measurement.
{"formula": "Ba2BiInSe5", "space_group": "Cmc2_1", "property": "relaxed structure and ground state", "method": {"name": "PBE+D3", "program": "dft", "in_general": "The crystal is relaxed with density functional theory in a plane-wave PAW code, using PBE+D3, with spin. That is PBE, a GGA functional, with the D3(BJ) correction for dispersion forces. DFT starts from a learned potential's guess (PET-MAD or PET-OMat) where that lies near the starting structure, and from the starting structure too where the guess goes far. A few collinear magnetic orders are tried wherever a moment survives, and the relaxation keeps the starting symmetry unless such an order lowers it. All this is at 0 K, for perfectly ordered crystals, without zero-point energy, spin–orbit coupling or a Hubbard U.", "caveats": ["Spin–orbit coupling, which is left out, may narrow or close this gap. In our tests on 266 insulators with bismuth, pooled over methods from PBE and r²SCAN to hybrids and G₀W₀, it took 0.45 eV off the gap in the median, and up to 1.7."]}, "structure": {"cell": {"a": 4.318, "b": 19.015, "c": 13.13}, "sites": [["Ba", "4a", 0, 0.1137, 0], ["Ba", "4a", 0, 0.1286, 0.3721], ["Bi", "4a", 0, 0.216, 0.6633], ["In", "4a", 0, 0.4421, 0.2429], ["Se", "4a", 0, 0.0465, 0.6282], ["Se", "4a", 0, 0.2847, 0.0156], ["Se", "4a", 0, 0.3113, 0.3215], ["Se", "4a", 0, 0.3603, 0.6837], ["Se", "4a", 0, 0.4954, 0.9158]], "relaxed_in": "PBE+D3", "starting_structure": "a measured one from the Crystallography Open Database", "before_relaxation": {"space_group": "Cmc2_1", "cell": {"a": 4.328, "b": 19.117, "c": 13.181}, "sites": [["Ba", "4a", 0, 0.1128, 0], ["Ba", "4a", 0, 0.1284, 0.3758], ["Bi", "4a", 0, 0.218, 0.6638], ["In", "4a", 0, 0.4408, 0.2426], ["Se", "4a", 0, 0.0444, 0.6325], ["Se", "4a", 0, 0.2837, 0.0185], ["Se", "4a", 0, 0.3123, 0.321], ["Se", "4a", 0, 0.3587, 0.6855], ["Se", "4a", 0, 0.4965, 0.9127]]}}, "values": {"volume_Å3_per_atom": 29.94, "density_g_per_cm3": 6.12, "formation_energy_eV_per_atom": -1.26, "band_gap_eV": 1.03, "least_direct_gap_eV": 1.22, "magnetic_order": "none"}, "measured": ["Measured at an unlisted temperature: a = 4.328 Å, b = 19.117 Å and c = 13.181 Å (Lin et al., Journal of Materials Chemistry, 2012; COD 7215114). The relaxed volume is 1.1% smaller. In the measured cell, the relaxed fractional coordinates put every atom within 0.06 Å of its measured place."], "notes_on_the_results": {"notes": ["Relaxed Ba₂BiInSe₅: space group Cmc2_1, 18 atoms in the primitive cell, 29.94 Å³ per atom, 6.12 g/cm³", "Neighbours: Ba1 and Ba2 have 8 Se at 3.25 to 3.71 Å. Bi has 6 Se at 2.76 to 3.26 Å [BiSe₆ octahedron, uneven bonds, angles 84 to 96°]. In has 4 Se (1 at 2.56, 2 at 2.64 and 1 at 2.69 Å) [InSe₄ tetrahedron, angles 95 to 118°]. Se1 has 2 In at 2.64 Å (110° apart), 1 Bi at 3.26 Å and 2 Ba at 3.48 and 3.71 Å. Se2 has 2 Bi at 2.90 Å (96° apart) and 3 Ba (1 at 3.26 and 2 at 3.31 Å). Se3 has 1 In at 2.69 Å, 2 Bi at 3.04 Å and 3 Ba (2 at 3.49 and 1 at 3.54 Å). Se4 has 1 Bi at 2.76 Å and 4 Ba (2 at 3.28 and 2 at 3.29 Å). Se5 has 1 In at 2.56 Å and 4 Ba (2 at 3.25 and 2 at 3.31 Å). The shortest Bi–In distance is 3.84 Å.", "Formation energy: −1.260 eV per atom, from bcc Ba (space group Im-3m), rhombohedral Bi (space group R-3m), fcc In (space group Fm-3m, not its usual form) and trigonal Se (space group P3_121).", "Magnetism: no moments survive from a start with parallel spins.", "Band gap (PBE+D3): 1.03 eV, indirect, from a point near k = (0.27, 1, 0) to Γ. The least direct gap is 1.22 eV, at Γ. Spin–orbit coupling, which is left out, may narrow or close this gap. In our tests on 266 insulators with bismuth, pooled over methods from PBE and r²SCAN to hybrids and G₀W₀, it took 0.45 eV off the gap in the median, and up to 1.7. Here k is in the reciprocal axes of the conventional cell."]}, "run_times": {"this_calculation": ["PBE+D3 single point, 2 runs (18 atoms): 56 s (80 k-points) and 71 s (20 k-points, spin-polarised) on 4 vCPUs.", "PBE+D3 relaxation (18 atoms, 20 k-points, 6 steps): 35 s on 4 vCPUs (Intel Xeon).", "PBE+D3 single point with band energies (18 atoms, 20 k-points, bands at 49 k-points): 18 s on 16 vCPUs (AMD EPYC).", "PBE+D3 single point with band energies, 2 runs (18 atoms, 20 k-points): 27 s (bands at 6 k-points) and 57 s (bands at 10 k-points) on 4 vCPUs.", "s-dftd3, D3 dispersion energies at several volumes (18 atoms): 1 s on 4 vCPUs (AMD EPYC).", "Together these used 21 vCPU-minutes."]}}